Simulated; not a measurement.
{"fragment": "(CH3)3CNH2", "formula": "C4H11N", "covered_by": "hfac*, 2 in the cell, or 1.3 a nm²", "abbreviations": {"hfac": "hexafluoroacetylacetonate, C5HO2F6"}, "face": "Ru(0001)", "about": "Part of a network of reactions for the thermal atomic layer deposition of Ru on itself. The slab was cut from the crystal at rev-vdW-DF2's lattice (a = 2.711, c = 4.276 Å), and is 6.4 Å thick, with its lowest 50% of atoms held. In rev-vdW-DF2's tests of this slab with Cl, CO and an adatom, a finer k-mesh than the energies' moved an energy of adsorption by up to 0.01 eV (0.5%), a wider cell (where the site was the same) by 0.01 eV (0.6%), and more held layers by 0.07 eV (3.3%), where the percentages are of those energies' mean size.", "method": "Plane-wave PAW DFT in our DFT code. rev-vdW-DF2 made the structures and vibrations, from starts that learned potentials proposed, and r²SCAN+rVV10, optB88-vdW and RPBE are single points on those structures. optB88-vdW is close kin to rev-vdW-DF2, so their agreement shows little. RPBE has no dispersion, so it binds large fragments too weakly, to the slab and to each other. A star marks what is adsorbed. Energies are electronic, with no zero-point energy unless they say so. PET-MAD ran with D3 dispersion. The slab is Ru100, with its lowest 50 atoms held, in a cell of 1.59 nm² by 25 Å, with a dipole correction. Its k-mesh is 2×2 shifted for structures and 3×3 shifted for energies, which are extrapolated from a Gaussian smearing of 0.2 eV. Each energy had a search for lower electronic states. rev-vdW-DF2's also tested for a magnet, and the other methods have spin only where it found one. In a bond or a structure the slab's atoms are marked (s) and the layer's (l), and z is from the slab's highest atom under the layer alone. Atoms count as bonded within 1.22 times the sum of their covalent radii plus 0.1 Å, and hollows of different stacking aren't told apart. Wavenumbers are with the slab held still, so by the reduced mass the stretch of a bond to one of its atoms is too low, by up to about half where that atom is much the lighter. The layer is held still too, so the stretch of a heavy atom's bond to one of its light atoms can be several times too low. The layer's copies are spectators, and whatever the equation names is added to them. Every structure has that same count, which stay whole on the slab but are arranged anew, and its energy is taken against the layer alone, as its own search arranged it, which needn't be the lowest way. What is added can squeeze the spectators into the rest of a small cell, which can cost more than on a wide face at this coverage. Only a metal atom that is added, bare or in a complex, may bond to spectators, and not if one of its ligands is their like. Any other bond to one counts as another species, and so as another step. Whether such a layer would form, or last at a process's temperature, isn't tested here.", "the_layer_alone_in_rev-vdW-DF2": {"copies_by_their_bonds": {"C to 1 Ru (×2); C to 2 Ru; O to 2 Ru (×2)": 2}}, "known_errors": ["Against 9 binding energies of H, O and small molecules on Ru, Rh and Ir, derived from measurements, the mean absolute error was 0.33 eV (29% of the mean size) in rev-vdW-DF2, 0.49 (43%) in r²SCAN+rVV10, 0.33 (29%) in optB88-vdW and 0.29 (25%) in RPBE. In rev-vdW-DF2, all of them were too strong. RPBE's error is mostly that of NH₃ and two alkanes, which it binds too weakly or not at all. In rev-vdW-DF2, 7 differences between them of over 0.2 eV (0.61 on average) were 25% off, and 100% had the right sign. So rev-vdW-DF2 missed our pass mark (0.2 eV and 25%, with differences under 50% off and 85% right in sign). Trends between faces are barely tested. No measured case had a halogen, a precursor or a large ligand, or was on Mo or a compound.", "That check is of clean faces. Among spectators only two values were checked, water's binding among O on Ru and CO's barrier to burning among O on Rh (with 0.44 of a layer, against the measured 0.5), and the mean absolute error was 0.18 eV (20% of the mean size) in rev-vdW-DF2, 0.33 (37%) in r²SCAN+rVV10, 0.18 (21%) in optB88-vdW and 0.27 (30%) in RPBE. These are too few for a pass.", "A lower arrangement may exist. A fragment that is no step's reactant has seldom had such a start.", "Of 161 random states and tops on covered faces, a search twice as long from another seed found one lower by over 0.1 eV for 29 (18%), by 1.12 eV at most, and only a higher one for 25. It found one for 1 of the 2 that had none.", "In 14 random cases with no spin in the narrower cells, VASP's r²SCAN+rVV10 gave the saddles' heights over their two ends within 0.008 eV of this program's on average (1.0% of their mean size), and 0.04 eV at worst."], "search": "The learned potential PET-MAD relaxed 73 starts, and then 32 changes to the lowest. Another learned potential relaxed the lowest again. DFT relaxed 4 of the proposed structures.", "reaction": "(CH3)3CNH2(g) → (CH3)3CNH2*", "its_energy_eV": {"covered": {"rev-vdW-DF2": -2.07, "r²SCAN+rVV10": -2.3, "optB88-vdW": -2.16, "RPBE": -0.47, "range": "1.83 eV, 105% of their mean size (0.23 eV without RPBE)", "signs": "agree"}, "clean": {"rev-vdW-DF2": -1.44, "r²SCAN+rVV10": -1.65, "optB88-vdW": -1.48, "RPBE": -0.3}}, "rise_from_the_clean_face_eV": {"rev-vdW-DF2": -0.63, "r²SCAN+rVV10": -0.65, "optB88-vdW": -0.68, "RPBE": -0.17, "range": "0.51 eV, 96% of their mean size (0.05 eV without RPBE)", "signs": "agree"}, "in_rev-vdW-DF2": {"bonded": "N to 1 Ru", "bonded_on_the_clean_face": "N to 1 Ru", "bonds_to_the_slab_Å": {"N14–Ru(s)": [2.2]}, "own_bonds_Å": {"C1–C5": 1.52, "C5–C6": 1.54, "C5–C10": 1.52, "C5–N14": 1.5}, "bader_charge_e": 0.27, "bader_charges_e": {"C1": 0.0, "C5": 0.32, "C6": 0.01, "C10": 0.01, "N14": -1.01}, "work_function_eV": {"the_layer_alone": 5.59, "with_it": 4.97}, "wavenumbers_cm-1": "62 79 101 148 190 210 256 305 336 362 388 424 457 534 701 740 848 887 909 918 980 1010 1137 1150 1164 1261 1303 1331 1341 1372 1376 1385 1416 1434 1445 1456 1572 2640 2717 2941 2972 2981 3010 3020 3035 3049 3181 3229", "to_the_nearest_spectators_Å": ["H16–O(l) 1.81", "H15–O(l) 1.81"], "structure_Å": "C1 0.00 0.00 2.85; H2 0.63 -0.23 1.95; H3 0.51 -0.55 3.66; H4 -1.01 -0.42 2.72; C5 -0.01 1.49 3.14; C6 -0.62 1.75 4.53; H7 -1.64 1.32 4.59; H8 -0.01 1.28 5.31; H9 -0.69 2.83 4.73; C10 1.39 2.07 3.08; H11 1.42 3.15 3.28; H12 2.05 1.55 3.79; H13 1.86 1.90 2.08; N14 -0.89 2.20 2.14; H15 -1.86 1.88 2.33; H16 -0.87 3.21 2.36; Ru(s) -0.91 2.20 -0.06; O(l) -1.03 4.87 1.66; O(l) -3.24 0.93 1.65"}, "notes": ["Some of the clean face's values are from a cell of another width."], "run_times": ["a search for a fragment's layers with the learned potential PET-MAD (212 atoms): 6,185 s on 16 vCPUs (AMD EPYC).", "anneals by molecular dynamics, and relaxations with a learned potential, and not DFT (128 atoms): 89 s on one shared H100.", "relaxations with a learned potential, and not DFT, 2 runs (128 to 144 atoms): 1 to 2 s each on one shared H100.", "rev-vdW-DF2 relaxation of a slab in our DFT code, 8 runs (128 to 144 atoms): 179 to 1,394 s each on 16 vCPUs (AMD EPYC, Intel Xeon).", "a run of our DFT code that needed more memory, 2 runs (128 to 144 atoms): 363 to 1,092 s each on 16 vCPUs (AMD EPYC).", "rev-vdW-DF2 single point on a slab in our DFT code, with a search for lower electronic states, 2 runs (128 to 144 atoms): 400 to 447 s each on 32 vCPUs (AMD EPYC).", "a search for a fragment's poses with the learned potential PET-MAD (116 atoms): 797 s on 16 vCPUs (AMD EPYC).", "a search for a fragment's poses among spectators with the learned potential PET-MAD (144 atoms): 580 s on 16 vCPUs (Intel Xeon).", "rev-vdW-DF2 single point on a slab in our DFT code, with a search for lower electronic states, 2 runs (128 atoms): 69 to 893 s each on 16 vCPUs (AMD EPYC).", "r²SCAN+rVV10 single point on a slab in our DFT code, with a search for lower electronic states, 2 runs (128 to 144 atoms): 456 to 574 s each on 16 vCPUs (AMD EPYC, Intel Xeon).", "optB88-vdW single point on a slab in our DFT code, with a search for lower electronic states, 2 runs (128 to 144 atoms): 141 to 142 s each on 16 vCPUs (AMD EPYC).", "RPBE single point on a slab in our DFT code, with a search for lower electronic states, 2 runs (128 to 144 atoms): 119 to 146 s each on 16 vCPUs (AMD EPYC, Intel Xeon).", "rev-vdW-DF2 force constants of an adsorbate by finite differences in our DFT code, 3 runs (144 atoms): 1,515 to 2,104 s each on 16 vCPUs (AMD EPYC)."]}